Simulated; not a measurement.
{"formula": "NbAs", "space_group": "I4_1md", "property": "electric field gradients and quadrupole couplings", "method": {"name": "r²SCAN", "program": "our DFT code", "known_error": "In our tests on 74 crystals, 83 quadrupole couplings of various elements lay typically 10% from the measured ones, and within 25% four times in five, though small ones can be far off."}, "notes": ["The gradients are for atoms at rest. Vzz is the tensor's principal value of largest size. A coupling is the size of eQVzz/h, for the isotope's tabulated quadrupole moment Q (Stone, IAEA, INDC(NDS)-0833, 2021)."], "caution": "Some of these results are doubtful; see the notes after them.", "values": {"sites": {"Nb": {"Vzz_1e21_V_per_m2": -1.64, "asymmetry": 0.94, "isotope": "93Nb", "quadrupole_coupling_size_MHz": 12.7, "highest_NQR_line_MHz": 1.96}, "As": {"Vzz_1e21_V_per_m2": 2.67, "asymmetry": 0.35, "Vzz_axis": "along c", "isotope": "75As", "quadrupole_coupling_size_MHz": 20.1, "highest_NQR_line_MHz": 10.2}}}, "structure": {"cell": {"a": 3.458, "c": 11.763}, "sites": [["Nb", "4a", 0, 0, 0], ["As", "4a", 0, 0, 0.4178]], "relaxed_in": "r²SCAN", "starting_structure": "a measured one from the Crystallography Open Database"}, "ground_state": {"method": "r²SCAN", "program": "our DFT code", "energy_above_hull_meV_per_atom": 0, "magnetic_order": "none"}, "notes_on_the_results": {"notes": ["By Löwdin's projections, As's p orbital along the axis of Vzz holds 1.18 electrons, and the two across it 1.22 each on average. These counts move charge from anions to cations, so they compare only between sites with like neighbours, and to about 0.03 electron. So small an imbalance says little about the gradient.", "At Nb, a coarser mesh of k-points may change the gradient by up to a quarter, or by 0.04 × 10²¹ V/m² where it is small.", "Where the asymmetry is near 1, Vzz's sign and axis say little.", "The remaining notes are on the crystal's structure and ground state.", "Only estimates put some other structures of this formula higher, so one may still be lower. They rest partly on a stored DFT result in ABINIT's r²SCAN, shifted by a fit to the scale of our DFT code's r²SCAN, and partly on a structure that a learned potential relaxed, and DFT didn't.", "The ground state's bands, in r²SCAN, touch or overlap only slightly, and that functional can close a real gap."]}, "run_times": {"this_property": ["Our DFT code, r²SCAN single point with electric field gradients (4 atoms, 15,552 k-points): 30 s on 16 vCPUs (AMD EPYC).", "Our DFT code, r²SCAN single point with electric field gradients (4 atoms, 6,561 k-points): 38 s on 4 vCPUs (AMD EPYC).", "Our DFT code, r²SCAN single point (4 atoms, 3,087 k-points): 13 s on 4 vCPUs (AMD EPYC).", "Together these used 11 vCPU-minutes."]}}